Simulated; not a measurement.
{"material": "amorphous Ti₀.₇Mg₀.₃O₁.₇ on Ge", "family": "amorphous insulators on silicon, germanium and other cubic channels", "design": {"channel": "Ge", "host": "Ti", "guest": "Mg", "share": 0.3, "nitrogen": 0}, "what": "one periodic stack of amorphous Ti₀.₇Mg₀.₃O₁.₇ and Ge(001), with two interfaces", "formula": "Mg15Ti35Ge88O101", "method": "A stack is periodic, with two abrupt interfaces on Ge(001), and has no native oxide, interlayer, hydrogen or fixed charge. The insulator has just enough extra anions to take the electrons of the faces' cut bonds. The insulator was melted and quenched between the faces by the learned potential PET-MAD, with every mass set to 25 u, under restraints that keep the channel whole, its back bonds free of anions, the anions apart and the film unpolarised. Then r²SCAN relaxed it for up to about eight steps at one k-point, with the channel's inner planes held, and lined up the two sides by the potentials at their atoms. The insulator's edges are medians over 6 cells of the glass alone, which PET-MAD quenched and r²SCAN relaxed. They are from PBE0 with 1/ε∞ of exact exchange, in one snapshot of PET-MAD's zero-point and 300 K vibrations. The channel's edges are HSE06's at r²SCAN's lattice, with the valence edge raised as spin–orbit coupling raises r²SCAN's. The code is our DFT code, but for the channel's lattice and spin–orbit shift and the glass's ε∞, which are VASP's.", "check_against_measurements": {"summary": "This method failed its check, against internal photoemission from one group on 12 channels and photoemission from seven groups on silicon. Between channels, a change in the insulator's conduction edge over the channel's valence edge was 0.68 eV off (root mean square), where 0.5 was allowed and predicting no change gives 0.70. A change of insulator was 0.69 eV off for electrons, against 0.64, and 0.87 for holes, against 0.92. Without silica, both were about twice as far off as predicting no change. Against internal photoemission, the conduction edges of insulators other than silica lay 0.5 eV too low on silicon, on average, and 0.5 eV too high on germanium. Barriers for holes were 0.7 eV too high on average, and Al₂O₃'s and HfO₂'s on silicon 0.9 to 2.3 eV too high. Nine of the alloy channels weren't compared, SiGe among them. The channel's gap, which the barrier for electrons subtracts, is unchecked, as are the density, the permittivity and the bonds.", "properties": {}}, "caveats": ["The potential feels no long-range field, and it sets where the ions near the interface end up, and so the interface's dipole. Melting eight pairs again in r²SCAN moved their mean barriers by up to 0.7 eV, and the standard errors leave that out.", "A stack has a gap if r²SCAN gives it over 0.3 eV at its one k-point. The others are averaged in, and the mean is unsound if they are the majority.", "By our own rule, a cell is partly crystallised if its cations' strongest Bragg peak is over half a perfect crystal's. Glassy ones have 0.15 to 0.4 of it, and some lie between.", "The hybrid's gaps of these glasses can miss those of real films by about 2 eV either way. Silica's is 9.9 eV against a measured 8.9 (Afanas'ev and Stesmans, 2000)."], "this_stack": {"electron_barrier_ev": 1.743, "hole_barrier_ev": 2.618, "r2scan_gap_at_one_k_point_ev": 0.879}, "mean_of_all_stacks": {"electron_barrier_ev": 1.511, "hole_barrier_ev": 2.858, "percent_with_a_gap": 100.0}, "partly_crystallised": false, "strongest_bragg_peak_of_the_cations": 0.235, "mean_atom_of_the_channel_faces": {"bonds_to_insulator_anions": 2.062, "bonds_to_insulator_cations": 0.062, "bonds_along_the_face": 0.0, "share_with_under_four_bonds": 0.0}, "largest_force_left_ev_angstrom": 0.126, "quench_ps": 14.4, "structure_from_learned_potential": {"lattice_angstrom": [[11.361, 0.0, 0.0], [0.0, 11.361, 0.0], [0.0, 0.0, 31.43]], "sites_fractional": [["Ge", 0.9811, 0.9716, 0.4517], ["Ge", 0.2769, 0.2748, 0.454], ["Ge", 0.01, 0.5274, 0.455], ["Ge", 0.2233, 0.7296, 0.449], ["Ge", 0.5212, 0.0282, 0.457], ["Ge", 0.7488, 0.2184, 0.4531], ["Ge", 0.4932, 0.482, 0.4565], ["Ge", 0.7726, 0.7683, 0.446], ["Ge", 0.1218, 0.3775, 0.4119], ["Ge", 0.3826, 0.1322, 0.4085], ["Ge", 0.1241, 0.8734, 0.405], ["Ge", 0.3783, 0.6212, 0.4101], ["Ge", 0.636, 0.3715, 0.4114], ["Ge", 0.8784, 0.1141, 0.4051], ["Ge", 0.6196, 0.8795, 0.4097], ["Ge", 0.8819, 0.6289, 0.4034], ["Ge", 0.0019, 0.2504, 0.364], ["Ge", 0.2536, 0.0044, 0.3638], ["Ge", 0.003, 0.7525, 0.359], ["Ge", 0.2494, 0.4985, 0.3639], ["Ge", 0.5062, 0.2544, 0.3627], ["Ge", 0.746, 0.9964, 0.3614], ["Ge", 0.4987, 0.7502, 0.3642], ["Ge", 0.751, 0.5001, 0.3632], ["Ge", 0.125, 0.125, 0.3163], ["Ge", 0.375, 0.375, 0.3163], ["Ge", 0.125, 0.625, 0.3163], ["Ge", 0.375, 0.875, 0.3163], ["Ge", 0.625, 0.125, 0.3163], ["Ge", 0.875, 0.375, 0.3163], ["Ge", 0.625, 0.625, 0.3163], ["Ge", 0.875, 0.875, 0.3163], ["Ge", 0.0, 0.0, 0.2711], ["Ge", 0.25, 0.25, 0.2711], ["Ge", 0.0, 0.5, 0.2711], ["Ge", 0.25, 0.75, 0.2711], ["Ge", 0.5, 0.0, 0.2711], ["Ge", 0.75, 0.25, 0.2711], ["Ge", 0.5, 0.5, 0.2711], ["Ge", 0.75, 0.75, 0.2711], ["Ge", 0.125, 0.375, 0.2259], ["Ge", 0.375, 0.125, 0.2259], ["Ge", 0.125, 0.875, 0.2259], ["Ge", 0.375, 0.625, 0.2259], ["Ge", 0.625, 0.375, 0.2259], ["Ge", 0.875, 0.125, 0.2259], ["Ge", 0.625, 0.875, 0.2259], ["Ge", 0.875, 0.625, 0.2259], ["Ge", 0.0, 0.25, 0.1807], ["Ge", 0.25, 0.0, 0.1807], ["Ge", 0.0, 0.75, 0.1807], ["Ge", 0.25, 0.5, 0.1807], ["Ge", 0.5, 0.25, 0.1807], ["Ge", 0.75, 0.0, 0.1807], ["Ge", 0.5, 0.75, 0.1807], ["Ge", 0.75, 0.5, 0.1807], ["Ge", 0.125, 0.125, 0.1356], ["Ge", 0.375, 0.375, 0.1356], ["Ge", 0.125, 0.625, 0.1356], ["Ge", 0.375, 0.875, 0.1356], ["Ge", 0.625, 0.125, 0.1356], ["Ge", 0.875, 0.375, 0.1356], ["Ge", 0.625, 0.625, 0.1356], ["Ge", 0.875, 0.875, 0.1356], ["Ge", 0.0014, 0.9977, 0.0921], ["Ge", 0.2534, 0.2458, 0.0873], ["Ge", 0.0056, 0.4915, 0.0893], ["Ge", 0.2623, 0.7421, 0.0903], ["Ge", 0.4965, 0.9992, 0.0893], ["Ge", 0.7479, 0.2577, 0.0891], ["Ge", 0.504, 0.4976, 0.0883], ["Ge", 0.7606, 0.7437, 0.091], ["Ge", 0.1283, 0.3685, 0.0407], ["Ge", 0.3663, 0.1112, 0.0391], ["Ge", 0.1259, 0.8626, 0.0513], ["Ge", 0.3898, 0.6236, 0.0411], ["Ge", 0.621, 0.3766, 0.0383], ["Ge", 0.8964, 0.1449, 0.0508], ["Ge", 0.6415, 0.8797, 0.0509], ["Ge", 0.8782, 0.6114, 0.044], ["Ge", 0.0338, 0.2195, 0.9903], ["Ge", 0.2086, 0.9896, 0.9973], ["Ge", 0.0292, 0.7203, 0.0054], ["Ge", 0.2494, 0.5083, 0.9959], ["Ge", 0.5079, 0.2245, 0.9951], ["Ge", 0.7517, 0.0327, 0.0124], ["Ge", 0.5459, 0.7457, 0.0031], ["Ge", 0.7407, 0.5209, 0.9918], ["Ti", 0.3989, 0.3145, 0.6207], ["Ti", 0.7435, 0.9673, 0.6872], ["O", 0.8783, 0.0174, 0.6633], ["Mg", 0.4478, 0.1397, 0.8939], ["O", 0.1791, 0.5207, 0.7957], ["O", 0.1952, 0.7318, 0.6114], ["O", 0.4144, 0.4632, 0.6036], ["O", 0.1433, 0.6488, 0.8798], ["Ti", 0.3498, 0.2666, 0.7278], ["Ti", 0.4349, 0.0554, 0.5621], ["Ti", 0.1838, 0.3587, 0.7886], ["O", 0.6467, 0.1382, 0.9878], ["O", 0.5476, 0.0168, 0.5969], ["O", 0.2168, 0.3609, 0.7229], ["O", 0.2396, 0.1429, 0.8864], ["O", 0.0326, 0.9269, 0.7458], ["O", 0.8618, 0.3554, 0.5748], ["O", 0.75, 0.5841, 0.564], ["Mg", 0.9133, 0.1524, 0.7565], ["Ti", 0.3256, 0.6255, 0.6128], ["Ti", 0.4615, 0.841, 0.9084], ["O", 0.0391, 0.1011, 0.8029], ["Ti", 0.1269, 0.4256, 0.6073], ["Ti", 0.2194, 0.9857, 0.8924], ["O", 0.6121, 0.051, 0.9018], ["O", 0.6309, 0.1319, 0.4735], ["Ti", 0.8875, 0.5064, 0.5578], ["Mg", 0.7118, 0.7023, 0.9123], ["O", 0.5957, 0.7548, 0.5724], ["Ti", 0.7205, 0.9454, 0.8661], ["Mg", 0.1768, 0.7346, 0.9311], ["Mg", 0.6001, 0.2578, 0.7062], ["O", 0.9683, 0.5402, 0.8278], ["Ti", 0.29, 0.8439, 0.8008], ["Ti", 0.3902, 0.7824, 0.5283], ["O", 0.8167, 0.0861, 0.8829], ["O", 0.6072, 0.41, 0.7354], ["O", 0.2197, 0.3905, 0.5565], ["Ti", 0.8892, 0.8807, 0.7704], ["O", 0.8348, 0.3746, 0.8588], ["O", 0.2248, 0.9101, 0.9473], ["Ti", 0.5702, 0.8113, 0.7876], ["Mg", 0.3769, 0.4615, 0.5396], ["O", 0.9986, 0.2207, 0.8816], ["O", 0.3756, 0.3898, 0.7784], ["Mg", 0.1088, 0.4678, 0.6928], ["Ti", 0.8752, 0.3842, 0.8015], ["O", 0.3628, 0.7122, 0.915], ["O", 0.5622, 0.5219, 0.9108], ["O", 0.2889, 0.1323, 0.7077], ["O", 0.0519, 0.1365, 0.7188], ["O", 0.0116, 0.5948, 0.7165], ["O", 0.9564, 0.7428, 0.7941], ["O", 0.4349, 0.8083, 0.8208], ["Mg", 0.3942, 0.9837, 0.7137], ["O", 0.5357, 0.5102, 0.5104], ["O", 0.5001, 0.8496, 0.9652], ["O", 0.0085, 0.7818, 0.9554], ["Ti", 0.1572, 0.0817, 0.76], ["O", 0.5073, 0.1969, 0.7565], ["O", 0.2442, 0.2729, 0.6229], ["O", 0.2765, 0.9628, 0.7612], ["O", 0.0757, 0.9013, 0.5858], ["O", 0.934, 0.4937, 0.502], ["O", 0.4299, 0.229, 0.5716], ["Ti", 0.8873, 0.6776, 0.692], ["Ti", 0.6759, 0.4447, 0.8793], ["O", 0.1542, 0.6335, 0.9843], ["Ti", 0.6209, 0.6523, 0.5285], ["O", 0.871, 0.8701, 0.4711], ["O", 0.0447, 0.9872, 0.8935], ["O", 0.025, 0.8037, 0.6644], ["O", 0.6631, 0.6597, 0.9751], ["O", 0.1917, 0.3633, 0.8502], ["Mg", 0.9271, 0.914, 0.9325], ["O", 0.7524, 0.5962, 0.8658], ["O", 0.5081, 0.7404, 0.4943], ["O", 0.3849, 0.8813, 0.5754], ["O", 0.2664, 0.8119, 0.4935], ["O", 0.881, 0.666, 0.6355], ["O", 0.4366, 0.7051, 0.6366], ["Ti", 0.6544, 0.5524, 0.7467], ["O", 0.6323, 0.9538, 0.8168], ["O", 0.0504, 0.3525, 0.65], ["O", 0.4591, 0.9952, 0.5066], ["O", 0.6662, 0.8615, 0.6484], ["O", 0.8093, 0.4902, 0.9418], ["O", 0.2458, 0.2022, 0.7821], ["Mg", 0.088, 0.6522, 0.7698], ["O", 0.7442, 0.6056, 0.7033], ["O", 0.3981, 0.926, 0.6566], ["O", 0.8107, 0.8375, 0.8951], ["O", 0.3059, 0.4792, 0.9448], ["Mg", 0.7494, 0.7408, 0.6032], ["O", 0.8945, 0.7959, 0.5692], ["O", 0.0597, 0.2169, 0.5618], ["O", 0.6492, 0.0943, 0.6957], ["O", 0.8368, 0.8241, 0.7149], ["Ti", 0.1079, 0.5198, 0.8559], ["O", 0.4701, 0.2273, 0.8429], ["Ti", 0.8347, 0.6453, 0.818], ["O", 0.7041, 0.2968, 0.9135], ["O", 0.3522, 0.6369, 0.5527], ["O", 0.3882, 0.9754, 0.8918], ["Ti", 0.9553, 0.9384, 0.552], ["O", 0.5983, 0.8096, 0.8842], ["O", 0.212, 0.5189, 0.6425], ["Ti", 0.5094, 0.8646, 0.6234], ["Ti", 0.1421, 0.2721, 0.8969], ["Mg", 0.1429, 0.196, 0.6681], ["Mg", 0.2391, 0.9253, 0.6142], ["O", 0.2721, 0.0714, 0.5769], ["Ti", 0.9637, 0.0673, 0.854], ["Ti", 0.898, 0.3624, 0.9144], ["O", 0.2432, 0.1975, 0.5002], ["O", 0.8094, 0.0113, 0.961], ["Ti", 0.9029, 0.2147, 0.5501], ["O", 0.0387, 0.4325, 0.9057], ["O", 0.791, 0.5209, 0.7816], ["Ti", 0.219, 0.2176, 0.5576], ["O", 0.0238, 0.3405, 0.7811], ["O", 0.2037, 0.8896, 0.8468], ["O", 0.8429, 0.2391, 0.4968], ["O", 0.4594, 0.2363, 0.9444], ["O", 0.866, 0.0663, 0.5679], ["O", 0.073, 0.0652, 0.9851], ["Ti", 0.0304, 0.7451, 0.6091], ["O", 0.3734, 0.3882, 0.4763], ["O", 0.9044, 0.2561, 0.9597], ["Ti", 0.4025, 0.5539, 0.9042], ["O", 0.7977, 0.0161, 0.7489], ["O", 0.0256, 0.555, 0.5862], ["O", 0.6107, 0.4183, 0.8297], ["O", 0.1221, 0.6268, 0.4718], ["O", 0.0271, 0.0048, 0.5033], ["O", 0.733, 0.7551, 0.7921], ["O", 0.1499, 0.2688, 0.955], ["O", 0.2517, 0.7155, 0.7727], ["O", 0.7311, 0.6792, 0.4882], ["Ti", 0.0186, 0.9588, 0.6846], ["Mg", 0.3638, 0.5763, 0.7909], ["Ti", 0.7194, 0.1415, 0.9274], ["O", 0.4479, 0.2937, 0.6777], ["Ti", 0.5059, 0.3143, 0.8014], ["O", 0.3717, 0.5356, 0.8518], ["O", 0.7997, 0.2667, 0.7771], ["O", 0.1381, 0.0169, 0.6563], ["Mg", 0.6271, 0.0564, 0.7637], ["O", 0.5303, 0.6441, 0.7683], ["O", 0.8676, 0.9542, 0.8253], ["O", 0.5356, 0.9073, 0.7439]]}, "structure_after_r2scan": {"lattice_angstrom": [[11.361, 0.0, 0.0], [0.0, 11.361, 0.0], [0.0, 0.0, 31.43]], "sites_fractional": [["Ge", 0.9729, 0.9728, 0.4507], ["Ge", 0.2649, 0.2723, 0.4508], ["Ge", 0.0026, 0.5281, 0.4536], ["Ge", 0.2155, 0.7268, 0.4482], ["Ge", 0.5139, 0.0289, 0.4557], ["Ge", 0.7385, 0.2174, 0.4499], ["Ge", 0.4802, 0.4772, 0.4532], ["Ge", 0.7668, 0.7697, 0.445], ["Ge", 0.1134, 0.3781, 0.4108], ["Ge", 0.3769, 0.132, 0.4076], ["Ge", 0.1186, 0.8734, 0.4054], ["Ge", 0.3719, 0.6219, 0.4095], ["Ge", 0.6295, 0.3722, 0.4104], ["Ge", 0.8719, 0.1139, 0.4039], ["Ge", 0.6136, 0.8797, 0.4098], ["Ge", 0.8774, 0.6315, 0.4028], ["Ge", 0.9984, 0.2484, 0.3627], ["Ge", 0.2505, 0.0017, 0.3628], ["Ge", 0.0013, 0.752, 0.3583], ["Ge", 0.2462, 0.4972, 0.363], ["Ge", 0.5036, 0.2523, 0.3617], ["Ge", 0.7425, 0.9933, 0.3606], ["Ge", 0.4963, 0.7486, 0.3634], ["Ge", 0.749, 0.4995, 0.3623], ["Ge", 0.125, 0.125, 0.3163], ["Ge", 0.375, 0.375, 0.3163], ["Ge", 0.125, 0.625, 0.3163], ["Ge", 0.375, 0.875, 0.3163], ["Ge", 0.625, 0.125, 0.3163], ["Ge", 0.875, 0.375, 0.3163], ["Ge", 0.625, 0.625, 0.3163], ["Ge", 0.875, 0.875, 0.3163], ["Ge", 0.0, 0.0, 0.2711], ["Ge", 0.25, 0.25, 0.2711], ["Ge", 0.0, 0.5, 0.2711], ["Ge", 0.25, 0.75, 0.2711], ["Ge", 0.5, 0.0, 0.2711], ["Ge", 0.75, 0.25, 0.2711], ["Ge", 0.5, 0.5, 0.2711], ["Ge", 0.75, 0.75, 0.2711], ["Ge", 0.125, 0.375, 0.2259], ["Ge", 0.375, 0.125, 0.2259], ["Ge", 0.125, 0.875, 0.2259], ["Ge", 0.375, 0.625, 0.2259], ["Ge", 0.625, 0.375, 0.2259], ["Ge", 0.875, 0.125, 0.2259], ["Ge", 0.625, 0.875, 0.2259], ["Ge", 0.875, 0.625, 0.2259], ["Ge", 0.0, 0.25, 0.1807], ["Ge", 0.25, 0.0, 0.1807], ["Ge", 0.0, 0.75, 0.1807], ["Ge", 0.25, 0.5, 0.1807], ["Ge", 0.5, 0.25, 0.1807], ["Ge", 0.75, 0.0, 0.1807], ["Ge", 0.5, 0.75, 0.1807], ["Ge", 0.75, 0.5, 0.1807], ["Ge", 0.125, 0.125, 0.1356], ["Ge", 0.375, 0.375, 0.1356], ["Ge", 0.125, 0.625, 0.1356], ["Ge", 0.375, 0.875, 0.1356], ["Ge", 0.625, 0.125, 0.1356], ["Ge", 0.875, 0.375, 0.1356], ["Ge", 0.625, 0.625, 0.1356], ["Ge", 0.875, 0.875, 0.1356], ["Ge", 0.9965, 0.0026, 0.0922], ["Ge", 0.253, 0.2469, 0.0879], ["Ge", 0.002, 0.4942, 0.0892], ["Ge", 0.2568, 0.7476, 0.0905], ["Ge", 0.4963, 0.0007, 0.089], ["Ge", 0.7464, 0.2567, 0.0885], ["Ge", 0.5007, 0.5005, 0.0884], ["Ge", 0.7573, 0.7459, 0.0914], ["Ge", 0.1325, 0.3767, 0.0423], ["Ge", 0.3613, 0.1104, 0.038], ["Ge", 0.1175, 0.8665, 0.0508], ["Ge", 0.3864, 0.6319, 0.0423], ["Ge", 0.6156, 0.3786, 0.0374], ["Ge", 0.8965, 0.1489, 0.0484], ["Ge", 0.6434, 0.8849, 0.05], ["Ge", 0.8706, 0.6127, 0.0435], ["Ge", 0.0392, 0.2403, 0.9919], ["Ge", 0.1969, 0.9934, 0.9961], ["Ge", 0.0169, 0.726, 0.0053], ["Ge", 0.2457, 0.5216, 0.998], ["Ge", 0.5043, 0.2228, 0.9947], ["Ge", 0.754, 0.0353, 0.0098], ["Ge", 0.5381, 0.7548, 0.0045], ["Ge", 0.7276, 0.5273, 0.9916], ["Ti", 0.3712, 0.3178, 0.6173], ["Ti", 0.7068, 0.9675, 0.683], ["O", 0.8458, 0.0184, 0.6616], ["Mg", 0.4111, 0.134, 0.8896], ["O", 0.1647, 0.5312, 0.7985], ["O", 0.165, 0.7305, 0.6054], ["O", 0.3895, 0.4657, 0.5999], ["O", 0.1255, 0.6464, 0.882], ["Ti", 0.3212, 0.2738, 0.7247], ["Ti", 0.4089, 0.0561, 0.5593], ["Ti", 0.1667, 0.3701, 0.7878], ["O", 0.6411, 0.137, 0.9902], ["O", 0.5159, 0.0207, 0.5965], ["O", 0.1953, 0.3772, 0.7221], ["O", 0.2089, 0.1414, 0.8844], ["O", 0.9782, 0.9495, 0.742], ["O", 0.8336, 0.3541, 0.5712], ["O", 0.7242, 0.5837, 0.5613], ["Mg", 0.8758, 0.1305, 0.7524], ["Ti", 0.2963, 0.627, 0.6071], ["Ti", 0.4416, 0.8526, 0.9099], ["O", 0.006, 0.1082, 0.8032], ["Ti", 0.0999, 0.4224, 0.6027], ["Ti", 0.1851, 0.9843, 0.8892], ["O", 0.5737, 0.0249, 0.8999], ["O", 0.6248, 0.13, 0.4727], ["Ti", 0.861, 0.5045, 0.5537], ["Mg", 0.6725, 0.6906, 0.9091], ["O", 0.5654, 0.7567, 0.5656], ["Ti", 0.6853, 0.9388, 0.8612], ["Mg", 0.1623, 0.7377, 0.9315], ["Mg", 0.5699, 0.2562, 0.7018], ["O", 0.9471, 0.5568, 0.8255], ["Ti", 0.2474, 0.847, 0.7952], ["Ti", 0.3843, 0.7847, 0.5255], ["O", 0.7696, 0.0846, 0.8785], ["O", 0.585, 0.4016, 0.7349], ["O", 0.201, 0.3922, 0.553], ["Ti", 0.8414, 0.8759, 0.767], ["O", 0.8135, 0.3814, 0.8563], ["O", 0.2004, 0.9155, 0.9454], ["Ti", 0.5313, 0.8082, 0.7827], ["Mg", 0.3579, 0.4629, 0.5356], ["O", 0.9636, 0.2176, 0.884], ["O", 0.3536, 0.3957, 0.7782], ["Mg", 0.083, 0.4699, 0.6886], ["Ti", 0.8532, 0.3839, 0.7992], ["O", 0.3439, 0.7227, 0.9171], ["O", 0.55, 0.53, 0.9096], ["O", 0.2583, 0.1432, 0.7033], ["O", 0.0231, 0.1603, 0.7189], ["O", 0.9803, 0.5905, 0.7136], ["O", 0.9235, 0.7477, 0.7876], ["O", 0.3918, 0.7902, 0.8115], ["Mg", 0.3479, 0.9874, 0.7099], ["O", 0.5205, 0.5074, 0.5071], ["O", 0.4887, 0.8567, 0.9663], ["O", 0.9893, 0.7849, 0.9552], ["Ti", 0.1199, 0.0978, 0.7589], ["O", 0.4753, 0.1978, 0.7527], ["O", 0.2178, 0.273, 0.6196], ["O", 0.232, 0.971, 0.7575], ["O", 0.0434, 0.902, 0.5838], ["O", 0.9181, 0.4936, 0.499], ["O", 0.4015, 0.2297, 0.5681], ["Ti", 0.8575, 0.674, 0.6886], ["Ti", 0.657, 0.4412, 0.8764], ["O", 0.143, 0.6403, 0.985], ["Ti", 0.6022, 0.6515, 0.523], ["O", 0.8638, 0.8707, 0.4719], ["O", 0.0069, 0.9852, 0.8899], ["O", 0.9978, 0.7978, 0.6613], ["O", 0.6477, 0.6636, 0.9753], ["O", 0.169, 0.3659, 0.8503], ["Mg", 0.8936, 0.9004, 0.927], ["O", 0.7258, 0.5942, 0.8616], ["O", 0.4934, 0.7361, 0.4875], ["O", 0.3588, 0.8842, 0.5727], ["O", 0.2592, 0.814, 0.4916], ["O", 0.8507, 0.6657, 0.6318], ["O", 0.4058, 0.7069, 0.6322], ["Ti", 0.6297, 0.5464, 0.7436], ["O", 0.5885, 0.9479, 0.8132], ["O", 0.0254, 0.3521, 0.6465], ["O", 0.4498, 0.9914, 0.5051], ["O", 0.6312, 0.8577, 0.6448], ["O", 0.7861, 0.494, 0.9405], ["O", 0.2199, 0.2113, 0.7795], ["Mg", 0.0499, 0.6404, 0.7698], ["O", 0.7153, 0.5993, 0.6993], ["O", 0.3589, 0.9261, 0.6536], ["O", 0.773, 0.8295, 0.891], ["O", 0.3034, 0.4882, 0.9475], ["Mg", 0.7173, 0.7396, 0.5994], ["O", 0.8662, 0.7945, 0.5658], ["O", 0.0384, 0.2268, 0.5607], ["O", 0.6115, 0.0927, 0.6892], ["O", 0.804, 0.821, 0.7096], ["Ti", 0.0821, 0.5227, 0.8563], ["O", 0.4448, 0.2232, 0.8399], ["Ti", 0.8061, 0.6475, 0.815], ["O", 0.6963, 0.2917, 0.9128], ["O", 0.3349, 0.6393, 0.5481], ["O", 0.3528, 0.9711, 0.8862], ["Ti", 0.9278, 0.9379, 0.5474], ["O", 0.5583, 0.7959, 0.8795], ["O", 0.1841, 0.5185, 0.6372], ["Ti", 0.4732, 0.8664, 0.6215], ["Ti", 0.1118, 0.2747, 0.8948], ["Mg", 0.1118, 0.1948, 0.6646], ["Mg", 0.2069, 0.9273, 0.6107], ["O", 0.2455, 0.0719, 0.5743], ["Ti", 0.9239, 0.0726, 0.8528], ["Ti", 0.8708, 0.3589, 0.916], ["O", 0.2253, 0.1964, 0.497], ["O", 0.7863, 0.0139, 0.9553], ["Ti", 0.8836, 0.2158, 0.547], ["O", 0.0106, 0.4316, 0.9029], ["O", 0.7666, 0.5214, 0.7791], ["Ti", 0.1987, 0.2195, 0.554], ["O", 0.0071, 0.36, 0.7822], ["O", 0.1682, 0.8876, 0.8436], ["O", 0.8358, 0.2422, 0.4927], ["O", 0.4871, 0.2081, 0.9396], ["O", 0.8426, 0.0671, 0.5641], ["O", 0.0747, 0.0854, 0.9855], ["Ti", 0.9984, 0.7429, 0.6049], ["O", 0.3596, 0.3859, 0.4734], ["O", 0.9054, 0.2819, 0.9652], ["Ti", 0.3902, 0.5664, 0.9048], ["O", 0.7454, 0.0093, 0.7446], ["O", 0.9964, 0.553, 0.5827], ["O", 0.5876, 0.4123, 0.8281], ["O", 0.1156, 0.6247, 0.4719], ["O", 0.0125, 0.0112, 0.5027], ["O", 0.7027, 0.7593, 0.789], ["O", 0.1441, 0.2848, 0.9509], ["O", 0.2014, 0.7252, 0.7663], ["O", 0.7206, 0.6762, 0.4855], ["Ti", 0.9831, 0.9501, 0.6812], ["Mg", 0.3408, 0.5917, 0.7928], ["Ti", 0.6705, 0.1329, 0.9257], ["O", 0.42, 0.3005, 0.6742], ["Ti", 0.4804, 0.3134, 0.7985], ["O", 0.3575, 0.5428, 0.853], ["O", 0.7868, 0.2612, 0.7759], ["O", 0.1047, 0.0163, 0.6558], ["Mg", 0.5804, 0.0512, 0.7599], ["O", 0.5064, 0.6395, 0.7644], ["O", 0.83, 0.9591, 0.8208], ["O", 0.4895, 0.9059, 0.7401]]}, "definitions": "The barrier for holes is the channel's valence edge less the insulator's, and that for electrons is the insulator's conduction edge less the channel's. By our own rule, the glass's valence edge passes over one filled level for every 20 anions, which in oxides usually puts it 0.2 to 0.7 eV under the highest, and with nitrogen can put it further. Its conduction edge passes over up to as many empty levels that are spread over fewer than ten atoms.", "run_times": ["r²SCAN and HSE06 on the channel's crystal in our DFT code (8 atoms): 44 s on 16 vCPUs (Intel Xeon).", "melt, quench and vibrations of the glass with PET-MAD, 6 runs (108 atoms): 1,388 to 2,891 s each on 4 vCPUs (AMD EPYC, Intel Xeon).", "r²SCAN relaxation of the glass in our DFT code, 6 runs (108 atoms): 123 to 564 s each on 16 vCPUs (AMD EPYC).", "levels of the glass in our DFT code, once with HSE06 and twice with dielectric-dependent PBE0, 6 runs (108 atoms): 455 to 733 s each on 16 vCPUs (AMD EPYC, Intel Xeon).", "melt and quench of the insulator on the channel with PET-MAD, 10 runs (239 atoms): 618 to 2,309 s each on 16 vCPUs (AMD EPYC, Intel Xeon).", "r²SCAN relaxation of the stack in our DFT code, 10 runs (239 atoms): 233 to 560 s each on 16 vCPUs (AMD EPYC, Intel Xeon)."]}